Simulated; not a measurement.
{"formula": "Tl2InNpI6", "space_group": "R3", "property": "refractive index and optical absorption", "method": {"name": "r²SCAN+rVV10 by independent particles, moved to HSE06's gap, without excitons, local fields, phonons or spin–orbit coupling", "program": "dft", "known_error": "We have no test on magnets, and in our tests on 54 other crystals with direct gaps over 1.2 eV, it missed the refractive index measured below the gap by 3% on average."}, "notes": ["In a magnet one shift for all transitions is crude, and those within an ion's own shell, which colour many such crystals, are missing. With Tl and Np, spin–orbit coupling could lower the edge by anything from almost nothing to about 1.2 eV, and no value from this spectrum is corrected for that. If p, d or f levels of Tl, Np and I form a band edge, spin–orbit coupling mixes them, which can brighten a weak or forbidden transition, though not one that parity forbids, and can shrink the spread between polarisations. r²SCAN+rVV10 misplaces the f levels of Np, so the transitions from or to them are unreliable.", "Spin–orbit coupling, which is left out, splits a partly filled f shell, and may change the gap and this spectrum markedly.", "The onsets share the error of HSE06's gap. We have no test on such magnets, and in our tests on four magnetic dioxides of actinides HSE06 missed the measured gap by 0.3 eV on average.", "Coordinates of k are in the reciprocal axes of the conventional cell.", "The remaining notes are on the crystal's structure and ground state.", "A partly filled 5f shell has several states in r²SCAN, and a calculation can end in one that is up to 0.1 eV per atom above the lowest, with another gap and another ranking of the magnetic orders.", "The ground state's moments on neptunium are the spins alone, without the orbital moments that spin–orbit coupling brings. The real moments on neptunium, and their order, may be quite different, or they may vanish.", "r²SCAN puts the filled 5f levels of neptunium too high and the empty ones too low, so the real gap may be much wider than r²SCAN's, as it was by 1.5 to 2 eV in our tests of three dioxides.", "r²SCAN+rVV10 can choose the wrong magnetic order, or give one to a crystal that really has none."], "caution": "Some of these results are doubtful; see the notes after them.", "structure": {"cell": {"a": 8.593, "c": 21.483}, "sites": [["Tl", "3a", 0, 0, 0], ["Tl", "3a", 0, 0, 0.4805], ["In", "3a", 0, 0, 0.1992], ["Np", "3a", 0, 0, 0.6875], ["I", "9b", 0.0127, 0.3947, 0.4352], ["I", "9b", 0.0492, 0.6702, 0.2639]], "relaxed_in": "r²SCAN+rVV10", "starting_structure": "a calculated one from the Alexandria database"}, "values": {"refractive_index_at_long_wavelengths": 2.1, "electronic_permittivity": 4.42, "refractive_index_at_589_nm": 2.19, "refractive_index_at_589_nm_by_polarisation": {"across c": 2.2, "along c": 2.18}, "birefringence_at_long_wavelengths": 0.028, "birefringence_at_589_nm": 0.028, "abbe_number": 16, "onset_of_direct_absorption_at_1_per_μm_eV": 3.25, "onset_above_band_gap_eV": 0.43, "onset_of_direct_absorption_at_10_per_μm_eV": 3.89, "direct_absorption_at_589_nm_per_μm": 0, "efficiency_of_an_ideal_solar_cell_0.5_μm_thick_by_direct_absorption_percent": 1.4}, "ground_state": {"method": "r²SCAN+rVV10", "program": "dft", "energy_above_hull_meV_per_atom": null, "magnetic_order": "ferromagnetic", "kind_of_order_is_decided_in_this_method": false}, "notes_on_the_results": {"notes": ["Every transition is moved up by 1.30 eV, which makes the least direct gap 2.95 eV, as in HSE06. The band gap in HSE06 is 2.82 eV, and without phonons nothing is absorbed between the two.", "The transition across r²SCAN+rVV10's least direct gap, at the zone-boundary point k = (0, 0, 1.5), is forbidden or nearly so: its Kane energy 2|p|²/m is under 0.01 eV. The first transition at that point whose mean Kane energy is 1 eV or more lies 0.85 eV higher.", "Some polarisation reaches 1 per μm at 3.24 eV, but from 3.43 to 3.78 eV none does, and only at 3.80 eV do they all. By axis, it is first reached at 3.79 eV across c and 3.24 eV along c. In between, the strongest absorption falls back to 0.01 per μm, at 3.63 eV.", "Sunlight (AM1.5G) offers 3.0 mA/cm² above the band gap of 2.82 eV, of which a film 500 nm thick on a mirror, with no reflection at its front, absorbs 0.6 by direct transitions. With only the radiative loss of a perfect absorber with that gap, a film's efficiency would be 1.4%.", "A weaker band lies below the main absorption, and the onset at 1 per μm may be either's.", "The remaining notes are on the crystal's structure and ground state.", "The magnetic order is undecided, since the lowest states are too close to rank with confidence.", "The magnetic order is in doubt, since the runs that ranked the orders may have filled the orbitals differently.", "Two rougher runs on one structure, from the same starting spins, ended 60 meV per atom apart, probably in different states of the electrons, so the differences between the crystal's magnetic orders are in doubt."]}, "run_times": {"this_property": ["HSE06 single point with band energies, 2 runs (10 atoms, 16 k-points, bands at 3 k-points, spin-polarised): 4.2 to 8.1 min each on 16 vCPUs (Intel Xeon).", "PBEsol+U single point, 2 runs (10 atoms, 9 k-points, spin-polarised): 28 to 63 s each on 4 vCPUs (Intel Xeon).", "PBEsol+U search for the lowest filling of the orbitals (10 atoms, 9 k-points, spin-polarised, light settings): 57 s on 4 vCPUs (Intel Xeon).", "r²SCAN+rVV10 single point with independent-particle optics, 2 runs (10 atoms, 98 k-points, spin-polarised): 2.8 min (1 k-point for the optics, 36 empty bands) and 7.7 min (87 empty bands, k·p interpolation between the k-points) on 16 vCPUs (Intel Xeon).", "Together these used 6.2 vCPU-hours."]}}